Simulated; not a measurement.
{"formula": "MgMoO4", "space_group": "C2/m", "property": "point defect", "of": {"defect": "Mo on Mg's site", "site": ["Mg", "4i", 0.201, 0, 0.3579]}, "method": {"name": "r²SCAN supercell at one k-point, searched from several starting structures in PBEsol, corrected for its size, and set against HSE06's band edges", "program": "VASP 6.6.1, with our DFT code for the band edges and the permittivity, our DFT code for the search for higher spins, and pydefect 0.10.1 for the correction", "known_error": "This sort of defect wasn't checked systematically, but donors' levels deeper than 0.1 eV were 0.4 eV from measured ones on average, and anion vacancies' 0.6 eV; formation energies were 0.5 eV off for Schottky and Frenkel pairs, nearly all in halides, and a like calculation of neutral oxygen vacancies was 0.8 eV off."}, "notes": ["Where Mo has a partly filled d or f shell, its levels are less sure, since r²SCAN misplaces such a shell.", "The remaining notes are on the crystal's structure and ground state.", "In a wide-gap oxide of Ti, V, Nb, Ta, Mo or W, the gap in r²SCAN is typically 0 to 15% below the measured edge of absorption, by our tests."], "caution": "Some of these results are doubtful; see the notes after them.", "structure": {"cell": {"a": 10.289, "b": 9.276, "c": 7.042, "beta": 107.12}, "sites": [["Mg", "4g", 0, 0.1793, 0], ["Mg", "4i", 0.201, 0, 0.3579], ["Mo", "4h", 0, 0.2496, 0.5], ["Mo", "4i", 0.2697, 0, 0.905], ["O", "4i", 0.1407, 0, 0.0392], ["O", "4i", 0.1995, 0, 0.6453], ["O", "8j", 0.0417, 0.1527, 0.3037], ["O", "8j", 0.1343, 0.3441, 0.0282], ["O", "8j", 0.1419, 0.3555, 0.6084]], "relaxed_in": "r²SCAN", "starting_structure": "a measured one from the Crystallography Open Database"}, "values": {"host_band_gap_eV": 5.2, "stable_charges": null, "transition_levels": [{"charges": "+4/+3", "above_valence_band_eV": null, "below_conduction_band_eV": null}, {"charges": "+3/+2", "above_valence_band_eV": 1.24, "below_conduction_band_eV": 3.95}, {"charges": "+2/+1", "above_valence_band_eV": 2.23, "below_conduction_band_eV": 2.97}, {"charges": "+1/0", "above_valence_band_eV": 4.2, "below_conduction_band_eV": 1.0}, {"charges": "0/-1", "above_valence_band_eV": 4.77, "below_conduction_band_eV": 0.43}], "formation_energy_with_fermi_level_at_valence_band_top_eV": {"+4": null, "+3": -5.58, "+2": -4.34, "+1": -2.12, "0": 2.08, "-1": 6.85, "-2": 12.19}, "formation_energy_with_fermi_level_in_mid_gap_eV": 0.48, "growth_for_these_energies": {"favours_the_defect": "most", "chemical_potentials_from_elements_at_0_K_eV": {"Mo": -1.72, "Mg": -4.01}, "in_equilibrium_with": ["solid MoO₂ from the Materials Project"]}, "opposite_growth": {"chemical_potentials_from_elements_at_0_K_eV": {"Mo": -5.71, "Mg": -4.85}, "in_equilibrium_with": ["O₂ gas at 1000 K and 1 bar", "solid MgO from the Materials Project"], "adds_to_formation_energy_eV": 3.15}, "unpaired_electrons": {"+4": 0, "+3": 1, "+2": 2, "+1": 3, "0": 2, "-1": 1}, "capture_of_a_carrier": {"charge_before": 2, "captures": "electron", "zero_phonon_line_eV": 2.97, "relaxation_energy_eV": 0.65, "mean_phonon_energy_meV": 85, "huang_rhys_factor": 7.7, "classical_barrier_to_nonradiative_capture_eV": 2.05, "emission_peak_if_radiative_eV": 2.31, "emission_width_at_300_K_eV": 0.58}}, "ground_state": {"method": "r²SCAN", "program": "our DFT code", "energy_above_hull_meV_per_atom": 0, "magnetic_order": "none"}, "notes_on_the_results": {"notes": ["Charges from +4 to −2 were calculated, in a supercell of 96 atoms whose images lie 10.6 Å apart. There, at one mean-value k-point, away from Γ, VASP relaxed 27 defect structures with PBEsol, and then, with r²SCAN, the best at each charge that the defect held. A relaxation stops, often at its first step in the second functional, once it is predicted to gain under 4 meV more in the first or 8 meV in the second, and that gain is counted. One that runs out of steps may have up to 50 meV left. The size correction (after Kumagai and Oba) uses a static permittivity of 6.8 to 7.3 by axis. Of two sites it is on the one that is lowest at a charge of +4, by 0.01 eV in PBEsol. Its other charges were started only there, and on another site its levels may differ.", "Aligned by the mean electrostatic potential, HSE06's valence-band top lies 0.72 eV below r²SCAN's, and its conduction-band bottom 0.38 eV above r²SCAN's, whose gap is 4.10 eV with the supercell's settings. Unless it is said below, a deep level stays put while those edges move, so its depth changes by that edge's shift.", "At a charge of +4, it has 6 O at 1.87 to 1.96 Å, where Mg had 6 O at 2.03 to 2.14 Å. At a charge of +3, with one unpaired electron and 78% of the atoms' spin on one Mo, it has 6 O at 1.91 to 2.04 Å, where Mg had 6 O at 2.03 to 2.14 Å. At a charge of +2, with two unpaired electrons and 81% of the atoms' spin on one Mo, it has 6 O at 1.98 to 2.11 Å, where Mg had 6 O at 2.03 to 2.14 Å. At a charge of +1, with three unpaired electrons and 79% of the atoms' spin on one Mo, it has 6 O at 2.02 to 2.13 Å, where Mg had 6 O at 2.03 to 2.14 Å. At a charge of 0, with two unpaired electrons and 88% of the atoms' spin on one Mo, it has 6 O at 2.00 to 2.16 Å, where Mg had 6 O at 2.03 to 2.14 Å.", "Where a closed shell's last filled and first empty orbitals lay close in energy and were at least partly localised, our DFT code relaxed it in r²SCAN both without spin and as a triplet. For the charge of −2, where they lay 0.17 eV apart, the triplet was then relaxed in VASP too, and there it lies 0.30 eV lower than the closed shell, and so takes its place. The same test on that triplet gave a quintet, which lies 0.18 eV higher than the triplet. No state with opposed spins and no net moment was sought.", "At a charge of +2 the defect can capture an electron from the conduction-band bottom, which frees 2.97 eV. The atoms then move, by 1.3 amu^½ Å in mass-weighted distance, and give 0.65 eV to phonons, so the emission peaks at 2.31 eV. Of that relaxation, 0.29 eV is the correction for the cell's size, mostly for the ions' polarisation beyond it. The motion and its forces are only those within the cell. By the forces that set off that motion, the phonons' mean energy is 85 meV, and so the Huang–Rhys factor is 7.7. That makes the band 0.55 eV wide at half its height in the cold, and 0.58 eV at 300 K. The two states' parabolas cross 2.0 eV up, which is the classical barrier to capture without light. Any error in HSE06's gap passes into these energies. Stiff modes rule the phonons' mean energy, so the Huang–Rhys factor is a lower bound. The electron is taken from its band's edge, though by this method it first traps itself in this crystal, by 0.89 eV, which would lower the zero-phonon line by as much. In our tests in GaN, this method's emission peaks were 0.15 to 0.9 eV too low.", "This method gives each carrier all of its band edge's move from r²SCAN to HSE06, or none of it, though a carrier may really take a part. Carriers that several atoms near the defect share are given none, which may leave the calculated state too low at a charge of +4 and +3. So the energy at a charge of +4 turns on that, and isn't settled. That leaves the list of stable charges and the level (+4/+3) unsettled.", "A separate search, for the crystal's doping limits, found this defect lower, with a formation energy at the valence-band top of −5.84 eV at a charge of +3, though perhaps on another site. So a stable charge or a level may be missing or wrong here.", "These numbers aren't settled, and are only for information. The charges that came out stable are +4, +3, +2, +1, 0 and −1. With the Fermi level at the valence-band top, the formation energy came out at −6.14 eV at a charge of +4. Counted from the valence-band top, the runs put the level (+4/+3) at 0.55 eV.", "O₂ is taken as no richer than at 1000 K and 1 bar, and all else is at 0 K. With the Fermi level less than 2.17 eV above the valence-band top its energy is below zero, so it would form until it had pushed the Fermi level back.", "The size correction reaches 4.2 eV, so the energy at a charge of +4 and +3 is less sure. By this method, the last hole at a charge of +4 is bound hardly more deeply, if at all, than one that traps itself in the perfect crystal, which gains 0.75 eV with its self-interaction avoided. So it may belong or pass to the host, and that charge may not be stable. By this method, the last electron at a charge of −1 is bound hardly more deeply, if at all, than one that traps itself in the perfect crystal, which gains 0.89 eV with its self-interaction avoided. So it may belong or pass to the host, and that charge may not be stable. Its structure at a charge of −1 isn't described here, and may differ by bonds that are broken or made. Each charge's spin was chosen in PBEsol, unless a triplet was run as above, and at a k-point that splits degenerate levels, so a higher one may be the true one. Only the nearest neighbours are listed, so longer bonds may be left out. In such a compound of Mo, HSE06's gap may be too wide as well as too narrow, and the levels' depths err with it. The edges' error also passes into the formation energies of charged states, and of those with a shallow or localised carrier."]}, "run_times": {"this_property": ["Our DFT code, r²SCAN single point (24 atoms, 36 k-points): 21 s on 4 vCPUs (Intel Xeon Platinum 8259CL).", "Our DFT code, HSE06 single point with band energies (24 atoms, 18 k-points, bands at 5 k-points): 87 s on 16 vCPUs (AMD EPYC).", "Our DFT code, r²SCAN single point with band energies (24 atoms, 75 k-points, bands at 4 k-points): 7 s on 16 vCPUs (AMD EPYC).", "Our DFT code, r²SCAN DFPT Γ-point phonons, permittivity and Born charges with their ground state (24 atoms, 36 k-points, further k-points of its own for the field's response): 3.5 min on 4 vCPUs (Intel Xeon Platinum 8375C).", "pydefect, finite-size charge corrections, 31 runs: 2 to 4 s each on 4 vCPUs, summing to 69 s.", "Our DFT code, r²SCAN relaxation of a supercell's atoms, to compare its spins, 4 runs (96 atoms, 1 k-point): from 1.7 min (2 steps) to 14 min (spin-polarised, 7 steps) on 4 vCPUs (Intel Xeon), summing to 32 min.", "Its runs, timed or not, include those on the perfect crystal, and any on an element, but not those behind its hull of competing phases."]}}